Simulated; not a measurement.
{"formula": "La5Mo2O12", "space_group": "P1", "property": "electric field gradients and quadrupole couplings", "method": {"name": "r²SCAN+U (U = 2.7 eV on Mo)", "program": "dft", "known_error": "In our tests on 74 crystals, none a known magnet or with a U, 83 quadrupole couplings lay typically 10% from the measured ones, but small ones can be far off, and in four salts with nearly degenerate d orbitals Fe's Mössbauer splittings were mostly 1.6 to 3 times too large."}, "notes": ["The gradients are for atoms at rest. Vzz is the tensor's principal value of largest size. A coupling is the size of eQVzz/h, for the isotope's tabulated quadrupole moment Q (Stone, IAEA, INDC(NDS)-0833, 2021). A site's number counts its element's sites in the structure's order.", "The gradients are those of the magnetic state, whose order, uneven filling of the orbitals or slight distortion can give a site a gradient or an asymmetry that the structure's symmetry forbids. Where it makes a site's atoms differ, the largest is given. An NQR line leaves out the hyperfine field of that order, which would split it.", "The remaining notes are on the crystal's structure and ground state.", "The gap in r²SCAN+U may be too narrow, but a U on Mo or W can also open a gap in a crystal that is really a metal.", "r²SCAN+U can choose the wrong magnetic order, or give one to a crystal that really has none.", "With a U, an order of the d orbitals can distort a crystal far more than it really does."], "caution": "The crystal's structure or ground state is in some doubt; see the notes after the results.", "structure": {"cell": {"a": 6.127, "b": 7.141, "c": 7.823, "alpha": 105.71, "beta": 90.06, "gamma": 115.33}, "sites": [["La", "1a", 0, 0, 0], ["La", "1a", 0.0043, 0.9998, 0.5273], ["La", "1a", 0.3819, 0.7656, 0.7167], ["La", "1a", 0.388, 0.7633, 0.1893], ["La", "1a", 0.6922, 0.3826, 0.8552], ["Mo", "1a", 0.4666, 0.3814, 0.359], ["Mo", "1a", 0.9382, 0.3821, 0.3531], ["O", "1a", 0.1005, 0.6964, 0.9384], ["O", "1a", 0.1214, 0.7045, 0.4385], ["O", "1a", 0.2001, 0.3802, 0.525], ["O", "1a", 0.2096, 0.3842, 0.1835], ["O", "1a", 0.2857, 0.0764, 0.2803], ["O", "1a", 0.2895, 0.0734, 0.7811], ["O", "1a", 0.5914, 0.6868, 0.4321], ["O", "1a", 0.5987, 0.6924, 0.9354], ["O", "1a", 0.6912, 0.3846, 0.541], ["O", "1a", 0.6982, 0.3781, 0.1764], ["O", "1a", 0.7858, 0.0676, 0.7757], ["O", "1a", 0.7995, 0.0592, 0.2827]], "relaxed_in": "r²SCAN+U (U = 2.7 eV on Mo)", "starting_structure": "a calculated one from the Alexandria database"}, "values": {"sites": {"La1": {"Vzz_1e21_V_per_m2": -3.76, "asymmetry": 0.6, "Vzz_axis": "at 23° to its shortest bond (to O)", "isotope": "139La", "quadrupole_coupling_size_MHz": 18.7, "highest_NQR_line_MHz": 3.86}, "La2": {"Vzz_1e21_V_per_m2": 4.93, "asymmetry": 0.8, "Vzz_axis": "at 63° to its shortest bond (to O)", "isotope": "139La", "quadrupole_coupling_size_MHz": 24.5, "highest_NQR_line_MHz": 4.9}, "La3": {"Vzz_1e21_V_per_m2": 3.49, "asymmetry": 0.75, "Vzz_axis": "towards a neighbouring O", "isotope": "139La", "quadrupole_coupling_size_MHz": 17.4, "highest_NQR_line_MHz": 3.5}, "La4": {"Vzz_1e21_V_per_m2": 3.38, "asymmetry": 0.37, "Vzz_axis": "at 80° to its shortest bond (to O)", "isotope": "139La", "quadrupole_coupling_size_MHz": 16.8, "highest_NQR_line_MHz": 3.56}, "La5": {"Vzz_1e21_V_per_m2": -15.9, "asymmetry": 0.24, "Vzz_axis": "at 38° to its shortest bond (to O)", "isotope": "139La", "quadrupole_coupling_size_MHz": 79.4, "highest_NQR_line_MHz": 16.9}, "Mo1": {"Vzz_1e21_V_per_m2": 3.58, "asymmetry": 0.49, "isotope": "95Mo", "quadrupole_coupling_size_MHz": 1.91, "highest_NQR_line_MHz": 0.548}, "Mo2": {"Vzz_1e21_V_per_m2": 10.5, "asymmetry": 0.34, "isotope": "95Mo", "quadrupole_coupling_size_MHz": 5.59, "highest_NQR_line_MHz": 1.64}, "O1": {"Vzz_1e21_V_per_m2": -0.59, "asymmetry": 0.32, "isotope": "17O", "quadrupole_coupling_size_MHz": 0.365, "highest_NQR_line_MHz": 0.107}, "O2": {"Vzz_1e21_V_per_m2": -2.83, "asymmetry": 0.57, "isotope": "17O", "quadrupole_coupling_size_MHz": 1.75, "highest_NQR_line_MHz": 0.497}, "O3": {"Vzz_1e21_V_per_m2": 2.92, "asymmetry": 0.27, "isotope": "17O", "quadrupole_coupling_size_MHz": 1.81, "highest_NQR_line_MHz": 0.534}, "O4": {"Vzz_1e21_V_per_m2": 3.42, "asymmetry": 0.74, "isotope": "17O", "quadrupole_coupling_size_MHz": 2.12, "highest_NQR_line_MHz": 0.585}, "O5": {"Vzz_1e21_V_per_m2": -1.75, "asymmetry": 0.26, "isotope": "17O", "quadrupole_coupling_size_MHz": 1.08, "highest_NQR_line_MHz": 0.32}, "O6": {"Vzz_1e21_V_per_m2": -0.51, "asymmetry": 0.46, "isotope": "17O", "quadrupole_coupling_size_MHz": 0.317, "highest_NQR_line_MHz": 0.092}, "O7": {"Vzz_1e21_V_per_m2": -1.84, "asymmetry": 0.38, "isotope": "17O", "quadrupole_coupling_size_MHz": 1.14, "highest_NQR_line_MHz": 0.333}, "O8": {"Vzz_1e21_V_per_m2": -0.57, "asymmetry": 0.23, "isotope": "17O", "quadrupole_coupling_size_MHz": 0.353, "highest_NQR_line_MHz": 0.105}, "O9": {"Vzz_1e21_V_per_m2": -2.75, "asymmetry": 0.78, "isotope": "17O", "quadrupole_coupling_size_MHz": 1.7, "highest_NQR_line_MHz": 0.467}, "O10": {"Vzz_1e21_V_per_m2": 2.05, "asymmetry": 0.38, "isotope": "17O", "quadrupole_coupling_size_MHz": 1.27, "highest_NQR_line_MHz": 0.371}, "O11": {"Vzz_1e21_V_per_m2": -0.57, "asymmetry": 0.44, "isotope": "17O", "quadrupole_coupling_size_MHz": 0.35, "highest_NQR_line_MHz": 0.101}, "O12": {"Vzz_1e21_V_per_m2": -2.74, "asymmetry": 0.63, "isotope": "17O", "quadrupole_coupling_size_MHz": 1.69, "highest_NQR_line_MHz": 0.477}}}, "ground_state": {"method": "r²SCAN+U", "program": "dft", "energy_above_hull_meV_per_atom": 0, "magnetic_order": "antiferromagnetic"}, "notes_on_the_results": {"notes": ["The remaining notes are on the crystal's structure and ground state.", "The crystal's structure is within 0.1 Å of space group C2.", "The crystal's relaxation began in space group C2/m with 19 atoms in the primitive cell, and didn't keep that symmetry.", "The electrons with a U may settle in several states, and this is the lowest that a search found in this cell.", "A U works against bonds between atoms of Mo or W, and favours moments in their place: in our tests with r²SCAN, it removed the pairs of MoO₂'s measured structure, and took the real La₂Mo₂O₇ from 9 to 67 meV per atom above the hull. Here such atoms have moments and lie near enough to bond, so those moments, the structure and any gap may be false, and the crystal may seem more stable than it is."]}, "run_times": {"this_property": ["r²SCAN+U single point with electric field gradients (38 atoms, 72 k-points, spin-polarised): 2.7 min on 16 vCPUs (AMD EPYC)."]}}